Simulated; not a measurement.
{"guest": "Ga", "face": "Mo(100)", "about": "Ga in place of Mo, from the face inwards. That bears on whether it gathers at the face of a growing film of Mo, or is buried in it.", "method": "Plane-wave PAW DFT in VASP 6.6.1, with its usual datasets at 450 eV. rev-vdW-DF2 made the structures, from the proposals of the learned potential PET-MAD. RPBE, BEEF-vdW and r²SCAN+rVV10 are single points on those, with all lengths scaled to each one's own lattice. The face is an ideal one, in a small cell with no other defect, and energies are electronic unless they say otherwise. The slab is Mo56, 9.3 Å thick with its lowest 16 atoms held, in a cell of 0.79 nm² by 22.9 Å. Its k-mesh is 3×3 for structures and 4×4 shifted for energies, which are extrapolated from a Gaussian smearing of 0.2 eV, and have a dipole correction. The slab's runs have no spin, and each state was tested for a magnet from one start in rev-vdW-DF2. Against rev-vdW-DF2's, lengths are +0.9% in RPBE, +0.6% in BEEF-vdW, +0.0% in r²SCAN+rVV10. The guest is counted from GaH3 less 3/2 H2, in the gas, and the atom that it replaces from solid Mo.", "search": "One Mo atom was replaced in each of 4 of its planes. At each site, PET-MAD relaxed 32 starts up to 1.5 Å off the site, and DFT the lowest one or two that stayed within 2.4 Å of it and left the other atoms on theirs. Any structure in which whole planes of the film had slid was set aside, even if lower, since these values are for the unfaulted film. The guest may be lower between the atoms, on top of the face, or where a neighbour has filled the site, none of which is sought here, and nor is any barrier.", "known_errors": ["Our check against measurements, mostly quoted ones, had only lone atoms in pure metals, with no halogen and only two on a lattice site. It added the interstitials' zero-point energies. For the deepest H's energy against the enthalpy of solution in the bulk, in 14 cases (H), rev-vdW-DF2 was off by a mean 0.11 eV (24% of their mean size), and by 21% in the changes between them, which met our mark. The first figure is 42% in RPBE, 52% in BEEF-vdW and 23% in r²SCAN+rVV10. For the face's state against the deepest, beside the enthalpy of segregation, in 15 cases (C, S, Si and H), rev-vdW-DF2 was off by a mean 0.29 eV (23% of their mean size), and by 56% in the changes between them, which missed our mark. The first figure is 25% in RPBE, 25% in BEEF-vdW and 30% in r²SCAN+rVV10. Those on a lattice site were off by 0.70 eV (50%) and 0.75 eV (79%), against measurements that we had marked beforehand as weak.", "In random samples, the differences between a case's states and tops moved by a mean 0.01 eV (1% of their mean size) and at most 0.10 eV, in 174 cases, with two more k-points each way in rev-vdW-DF2. Lone atoms' formation energies then moved by a mean 0.01 eV (1% of their mean size) and at most 0.14 eV, in 171 cases. The Bader charges' grid wasn't tested.", "Our DFT code, a second code with its own datasets, differed on the energies between states and tops by a mean 0.02 eV (1% of their mean size) and at most 0.14 eV, in 122 cases, and in r²SCAN+rVV10 by a mean 0.02 eV (1% of their mean size) and at most 0.15 eV, in 122 cases. It didn't repeat the formation energies.", "On lattice sites, a larger slab moved those differences in rev-vdW-DF2 by a mean 0.11 eV (13% of their mean size) and at most 0.53 eV, in 18 cases, and the formation energies by a mean 0.09 eV (5% of their mean size) and at most 0.59 eV, in 20 cases.", "Between the atoms, a larger slab moved those differences in rev-vdW-DF2 by a mean 0.08 eV (4% of their mean size) and at most 0.37 eV, in 9 cases, and the formation energies by a mean 0.05 eV (4% of their mean size) and at most 0.20 eV, in 9 cases.", "With three times the starts, on the same potential, 1 of 119 states and 1 of 15 tops were new or over 0.05 eV lower."], "sites": [{"site_under_the_outermost_atoms_Å": 0.0, "the_guest_lies": "in the site", "formation_energy_eV": {"rev-vdW-DF2": -3.19, "RPBE": -2.75, "BEEF-vdW": -3.01, "r²SCAN+rVV10": -3.23, "range": "0.48 eV, 16% of their mean size", "signs": "agree"}, "energy_over_that_at_4.6_Å_eV": {"rev-vdW-DF2": -2.0, "RPBE": -1.91, "BEEF-vdW": -1.95, "r²SCAN+rVV10": -1.91, "range": "0.09 eV, 5% of their mean size", "signs": "agree"}, "in_rev-vdW-DF2": {"move_off_the_site_Å": 0.26, "height_over_the_clean_face's_outermost_atoms_Å": 0.13, "nearest_neighbours_Å": {"Mo": [2.75, 2.75, 2.75, 2.75, 3.12, 3.13, 3.13, 3.13, 3.13]}, "bader_charge_e": -0.22, "largest_move_of_a_film_atom_Å": 0.24, "it_and_its_neighbours_Å": "Ga 0.00 0.00 0.13; Mo 0.00 2.25 -1.44; Mo 2.25 0.00 -1.44; Mo -2.25 0.00 -1.44; Mo 0.00 -2.25 -1.44; Mo 0.00 0.00 -2.99; Mo 2.21 2.21 -0.05; Mo -2.21 2.21 -0.05; Mo 2.21 -2.21 -0.05; Mo -2.21 -2.21 -0.05"}}, {"site_under_the_outermost_atoms_Å": 1.4, "the_guest_lies": "in the site", "formation_energy_eV": {"rev-vdW-DF2": -1.12, "RPBE": -0.76, "BEEF-vdW": -1.0, "r²SCAN+rVV10": -1.22, "range": "0.46 eV, 45% of their mean size", "signs": "agree"}, "energy_over_that_at_4.6_Å_eV": {"rev-vdW-DF2": 0.07, "RPBE": 0.07, "BEEF-vdW": 0.05, "r²SCAN+rVV10": 0.1, "range": "0.05 eV, of values near zero", "signs": "agree"}, "in_rev-vdW-DF2": {"move_off_the_site_Å": 0.13, "height_over_the_clean_face's_outermost_atoms_Å": -1.37, "nearest_neighbours_Å": {"Mo": [2.72, 2.72, 2.76, 2.76, 2.85, 2.85, 2.86, 2.86, 2.99, 3.07, 3.07, 3.19, 3.24]}, "bader_charge_e": -0.18, "largest_move_of_a_film_atom_Å": 0.53, "it_and_its_neighbours_Å": "Ga 0.00 0.00 -1.37; Mo -0.20 -2.36 -0.04; Mo -2.36 -0.21 -0.04; Mo -0.07 2.19 -3.04; Mo 2.19 -0.07 -3.05; Mo 2.47 -0.11 0.04; Mo -0.10 2.47 0.04; Mo -2.29 -0.08 -3.08; Mo -0.08 -2.30 -3.08; Mo 2.12 2.11 -1.45; Mo -2.26 2.07 -1.43; Mo 2.08 -2.26 -1.43; Mo -0.06 -0.06 -4.55; Mo -2.29 -2.29 -1.45"}}, {"site_under_the_outermost_atoms_Å": 3.0, "the_guest_lies": "in the site", "formation_energy_eV": {"rev-vdW-DF2": -1.66, "RPBE": -1.31, "BEEF-vdW": -1.53, "r²SCAN+rVV10": -1.79, "range": "0.48 eV, 31% of their mean size", "signs": "agree"}, "energy_over_that_at_4.6_Å_eV": {"rev-vdW-DF2": -0.47, "RPBE": -0.47, "BEEF-vdW": -0.48, "r²SCAN+rVV10": -0.47, "range": "0.01 eV, 2% of their mean size", "signs": "agree"}, "in_rev-vdW-DF2": {"move_off_the_site_Å": 0.04, "height_over_the_clean_face's_outermost_atoms_Å": -3.07, "nearest_neighbours_Å": {"Mo": [2.72, 2.73, 2.73, 2.74, 2.76, 2.78, 2.79, 2.79, 2.96, 3.08, 3.12, 3.12, 3.15, 3.15]}, "bader_charge_e": -0.11, "largest_move_of_a_film_atom_Å": 0.18, "it_and_its_neighbours_Å": "Ga 0.00 0.00 -3.07; Mo 2.24 0.00 -4.61; Mo -0.01 -2.25 -4.61; Mo -0.01 2.25 -4.61; Mo -2.26 0.00 -4.62; Mo -2.23 0.00 -1.44; Mo 2.23 0.00 -1.41; Mo 0.00 2.25 -1.43; Mo 0.00 -2.25 -1.43; Mo 0.06 0.00 -0.11; Mo -0.01 0.00 -6.14; Mo 2.20 2.21 -3.05; Mo 2.20 -2.21 -3.05; Mo -2.23 -2.22 -3.03; Mo -2.23 2.22 -3.03"}}, {"site_under_the_outermost_atoms_Å": 4.6, "the_guest_lies": "in the site", "formation_energy_eV": {"rev-vdW-DF2": -1.19, "RPBE": -0.84, "BEEF-vdW": -1.05, "r²SCAN+rVV10": -1.32, "range": "0.48 eV, 44% of their mean size", "signs": "agree"}, "in_rev-vdW-DF2": {"move_off_the_site_Å": 0.0, "height_over_the_clean_face's_outermost_atoms_Å": -4.6, "nearest_neighbours_Å": {"Mo": [2.75, 2.76, 2.76, 2.76, 2.76, 2.76, 2.76, 2.76, 3.09, 3.12, 3.12, 3.13, 3.13, 3.14]}, "bader_charge_e": -0.19, "largest_move_of_a_film_atom_Å": 0.07, "it_and_its_neighbours_Å": "Ga 0.00 0.00 -4.60; Mo -2.24 0.00 -3.01; Mo 2.24 0.00 -6.20; Mo 2.26 0.00 -3.02; Mo -0.01 -2.26 -3.02; Mo -0.01 2.26 -3.02; Mo -0.01 2.25 -6.20; Mo -0.01 -2.25 -6.20; Mo -2.25 0.00 -6.20; Mo 0.02 0.00 -1.51; Mo 2.20 -2.21 -4.60; Mo 2.20 2.21 -4.60; Mo -2.22 -2.21 -4.60; Mo -2.22 2.21 -4.60; Mo 0.00 0.00 -7.73"}}], "run_times": ["rev-vdW-DF2 single points on a crystal at several volumes in VASP (1 atoms): 353 s on 16 vCPUs (AMD EPYC).", "RPBE single points on a crystal at several volumes in VASP (1 atoms): 25 s on 16 vCPUs (AMD EPYC).", "BEEF-vdW single points on a crystal at several volumes in VASP (1 atoms): 420 s on 16 vCPUs (AMD EPYC).", "r²SCAN+rVV10 single points on a crystal at several volumes in VASP (1 atoms): 94 s on 16 vCPUs (AMD EPYC).", "a search with the learned potential PET-MAD, 5 runs (56 atoms): 56 to 124 s each on 16 vCPUs (AMD EPYC).", "rev-vdW-DF2 relaxation of a slab in VASP, with the learned potential PET-MAD choosing the steps, 7 runs (56 atoms): 1,893 to 3,651 s each on 16 vCPUs (AMD EPYC, Intel Xeon).", "rev-vdW-DF2 single point on a slab in VASP, with Bader's charges by critic2, 5 runs (56 atoms): 907 to 1,481 s each on 16 vCPUs (AMD EPYC, Intel Xeon).", "RPBE, BEEF-vdW and r²SCAN+rVV10 single points on a slab in VASP, 5 runs (56 atoms): 3,613 to 6,594 s each on 16 vCPUs (AMD EPYC, Intel Xeon).", "rev-vdW-DF2 test for spin in VASP, 4 runs (56 atoms): 3,040 to 12,320 s each on 16 vCPUs (AMD EPYC, Intel Xeon).", "rev-vdW-DF2 test for spin in VASP (56 atoms): 2,004 s on 32 vCPUs (AMD EPYC).", "rev-vdW-DF2 relaxation of a molecule, and its single points in four functionals, in VASP, 2 runs (2 to 4 atoms): 132 to 321 s each on 16 vCPUs (AMD EPYC)."]}